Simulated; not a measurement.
{"formula": "CoAs3", "space_group": "Im-3", "property": "relaxed structure and ground state", "method": {"name": "revPBE+D3", "program": "dft", "in_general": "The crystal is relaxed with density functional theory in a plane-wave PAW code, using revPBE+D3, with spin. That is revPBE, a GGA functional, with the D3(BJ) correction for dispersion forces. DFT starts from a learned potential's guess (PET-MAD or PET-OMat) where that lies near the starting structure, and from the starting structure too where the guess goes far. A few collinear magnetic orders are tried wherever a moment survives, and the relaxation keeps the starting symmetry unless such an order lowers it. All this is at 0 K, for perfectly ordered crystals, without zero-point energy, spin–orbit coupling or a Hubbard U."}, "structure": {"cell": {"a": 8.122}, "sites": [["Co", "8c", 0.25, 0.25, 0.25], ["As", "24g", 0, 0.1515, 0.3413]], "relaxed_in": "revPBE+D3", "starting_structure": "a measured one from the Crystallography Open Database", "before_relaxation": {"space_group": "Im-3", "cell": {"a": 8.195}, "sites": [["Co", "8c", 0.25, 0.25, 0.25], ["As", "24g", 0, 0.1503, 0.3431]]}}, "values": {"volume_Å3_per_atom": 16.75, "density_g_per_cm3": 7.03, "formation_energy_eV_per_atom": -0.334, "band_gap_eV": 0.0, "magnetic_order": "none"}, "measured": ["Measured at an unlisted temperature: a = 8.195 Å (Mandel and Donohue, Acta Crystallographica B 27, 2288, 1971; COD 2106188). The relaxed volume is 2.6% smaller. In the measured cell, the relaxed fractional coordinates put every atom within 0.02 Å of its measured place."], "notes_on_the_results": {"notes": ["Relaxed CoAs₃: space group Im-3, 16 atoms in the primitive cell, 16.75 Å³ per atom, 7.03 g/cm³", "Neighbours: Co has 6 As at 2.31 Å [CoAs₆ octahedron, angles 85 to 95°]. As has 2 Co at 2.31 Å and 2 As at 2.46 and 2.58 Å.", "Formation energy: −0.334 eV per atom, from ferromagnetic hcp Co (space group P6_3/mmc) and grey As (space group R-3m).", "Magnetism: no moments. No lower state came from starting with parallel spins.", "Band gap (revPBE+D3): none, or under 0.05 eV, as the valence and conduction bands touch or nearly do. The density of states at the Fermi level, averaged over about 0.1 eV, is under 0.02 per eV per atom."]}, "run_times": {"this_calculation": ["revPBE+D3 single point, 5 runs (16 atoms): from 3 s (5×5×5 k-mesh, light settings) to 27 s (5×5×5 k-mesh, spin-polarised, light settings) on 4 vCPUs (AMD EPYC), summing to 64 s.", "revPBE+D3 relaxation (16 atoms, 6×6×6 k-mesh, 4 steps): 22 s on 16 vCPUs (Intel Xeon).", "revPBE+D3 single point with band energies, 3 runs (16 atoms, 6×6×6 k-mesh): from 9 s (bands at 15 k-points) to 20 s (bands at 57 k-points) on 4 vCPUs (AMD EPYC), summing to 40 s.", "revPBE+D3 single point with band energies (16 atoms, 6×6×6 k-mesh, bands at 165 k-points): 14 s on 16 vCPUs (AMD EPYC).", "s-dftd3, D3 dispersion energies at several volumes (16 atoms): 1 s on 4 vCPUs (Intel Xeon).", "Together these used 17 vCPU-minutes."]}}